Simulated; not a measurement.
{"formula": "Hf2Rh3Ga", "space_group": "P-3m1", "property": "optical response and colour of a metal", "method": {"name": "r²SCAN", "program": "dft", "known_error": "In our tests on 21 metals, its reflectance near 633 nm missed the measured one by 4 percentage points in the median, but by 19 to 28 in copper, TiN and AuAl₂, and in an earlier test by 38 in VN."}, "notes": ["The spectrum is that of independent particles, without local fields or spin–orbit coupling. The free electrons' damping isn't calculated, but taken as 0.1 eV. The transitions between bands are smeared by 0.1 eV, and their lifetimes, which would smooth peaks and dips, are left out.", "A reflectance is a flat surface's at normal incidence, and the colour is that of its mirror reflection in daylight. They and ε are means over polarisations. The film is free-standing and has that mean ε, and the sunlight is AM1.5G. The sphere is far smaller than the wavelength, and a value for a range is a mean over photon energy. The dip is the lowest clear local minimum from 390 to 750 nm, and its place is only rough.", "The lowest plasmon is taken as the first energy at which ε₁ rises through zero with an ε₂ under 2, or under 5 if that zero is sharp. The strongest peak of energy loss can lie far higher. Over 8 eV ε₁ often grazes zero, so the plasmon can be many eV wide, and another zero could have counted. Its energy hasn't been tested against measurement."], "structure": {"cell": {"a": 4.49, "c": 11.041}, "sites": [["Hf", "1a", 0, 0, 0], ["Hf", "1b", 0, 0, 0.5], ["Hf", "2d", "1/3", "2/3", 0.1802], ["Rh", "2c", 0, 0, 0.2514], ["Rh", "2d", "1/3", "2/3", 0.422], ["Rh", "2d", "1/3", "2/3", 0.9165], ["Ga", "2d", "1/3", "2/3", 0.6633]], "relaxed_in": "r²SCAN", "starting_structure": "a calculated one from the Alexandria database"}, "values": {"unscreened_plasma_energy_of_free_electrons_eV": 3.36, "polarisation_of_plasmon_and_onset": "none, as they are those of the mean ε", "lowest_plasmon_eV": 14.97, "interband_onset_eV": null, "reflectance_percent": {"450 nm": 41, "550 nm": 36, "633 nm": 37, "650 nm": 38}, "permittivity_at_633_nm": {"ε1": 4.9, "ε2": 10}, "dip_in_reflectance": {"wavelength_nm": 580, "reflectance_percent": 36}, "interband_ε2": {"0.5 eV": 57, "0.75 eV": 31, "1 eV": 21, "1.25 eV": 13, "1.5 eV": 12, "2 eV": 9.9, "3 eV": 15, "5 eV": 13}, "colour_CIELAB": {"L*": 67, "a*": 2, "b*": -5, "C*": 5}, "sunlight_absorbed_by_an_opaque_piece_percent": 51, "daylight_through_a_10_nm_film_percent": 39, "width_of_hyperbolic_range_eV": 0.0, "absorption_of_a_small_sphere_in_water_um2_per_um3": {"400 to 700 nm": 11, "700 to 1350 nm": 8.9}, "mean_interband_ε2_from_800_to_2500_nm": 24}, "ground_state": {"method": "r²SCAN", "program": "dft", "energy_above_hull_meV_per_atom": 66, "magnetic_order": "none"}, "notes_on_the_results": {"notes": ["The mean ε₁ first rises through zero at 1.41 eV, but with an ε₂ of 12 that is too damped to count as a plasmon. The lowest zero that is sharp, or has little loss, is the plasmon at 14.97 eV.", "Up to 8 eV, the mean ε₂ of the transitions between bands has a local peak of 17 at 4.6 eV. It is already over 1 at 0.3 eV, the lowest energy that is looked at, so no onset is given. A clear window, in which it stays under 1 just above the plasmon, is looked for only where the plasmon lies under 5 eV.", "At 633 nm, depending on the polarisation, it reflects 35% across c and 41% along c, a contrast of 6 points.", "Between 0.5 and 5 eV, a small sphere of it in water absorbs with its most prominent peak at 1.84 eV, where its cross-section for each volume is 12 μm² per μm³ and ε is 3.7 + 9.9i. By 5 eV that cross-section has risen further, to 38. The sphere's plasmon needs ε₁ near −3.5 and a small ε₂.", "From 1.31 eV to 1.44 eV, ε₁ is negative for one polarisation and positive for another. But to count as hyperbolic it has to be larger in size than ε₂ in both, and no such range is 0.05 eV wide. Within that stretch it comes nearest at 1.39 eV, where ε is −1.9 + 11i across c and 2.3 + 14i along c."]}, "run_times": {"this_property": ["r²SCAN single point with independent-particle optics (12 atoms, 400 k-points, 225 bands, k·p interpolation between the k-points): 5.0 min on 4 vCPUs (Intel Xeon)."]}}